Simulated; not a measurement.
{"formula": "BiPaS4", "space_group": "P2/m", "property": "Bader charges", "method": {"name": "r²SCAN+rVV10, with Bader's analysis of the density", "program": "our DFT code", "known_error": "In our tests on over 100 crystals, our DFT code's and VASP's mean charges of an element differed by 0.01 e in the median, and by about 0.3 e at most, in perchlorates, where our DFT code's match a calculation with all the electrons."}, "notes": ["Sites are numbered by element in the order of the structure's list, and are given only where an element's atoms differ by 0.05 e or more.", "A Bader charge is not an oxidation state: in a salt it's usually smaller, and in an alloy it also counts how the atoms share the space.", "Our own script averages the atoms' charges, and gives any maximum of the density on a bond between two like atoms of a non-metal or metalloid to those atoms.", "The values leave out spin–orbit coupling.", "The remaining notes are on the crystal's structure and ground state.", "Few compounds of Pa have been made, so a missing competing phase is likelier than usual.", "Without spin–orbit coupling, the gap in r²SCAN+rVV10 of a compound of Pb, Bi or Po can be far wider than the real one, as it is in PbTe and Bi₂Te₃.", "With spin–orbit coupling a gap in r²SCAN+rVV10 is usually too narrow, so it needn't be nearer the real one than the gap without."], "structure": {"cell": {"a": 5.822, "b": 4.054, "c": 6.949, "beta": 90.07}, "sites": [["Bi", "1a", 0, 0, 0], ["Pa", "1f", 0, 0.5, 0.5], ["S", "2m", 0.2422, 0, 0.3504], ["S", "2n", 0.2482, 0.5, 0.8127]], "relaxed_in": "r²SCAN+rVV10", "starting_structure": "a calculated one from the Open Quantum Materials Database"}, "values": {"mean_charges_e": {"Bi": 1.39, "Pa": 2.33, "S": -0.93}, "charges_of_unlike_sites_e": {"S1": -0.96, "S2": -0.91}, "mean_basin_volumes_Å3": {"Bi": 22.4, "Pa": 19.0, "S": 30.6}}, "ground_state": {"method": "r²SCAN+rVV10", "program": "our DFT code", "energy_above_hull_meV_per_atom": 38, "magnetic_order": "none"}, "run_times": {"this_property": ["Our DFT code, r²SCAN+rVV10 single point with Bader charges (6 atoms, 224 k-points): 39 s on 4 vCPUs (Intel Xeon)."]}}